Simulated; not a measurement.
{"formula": "AuSnBi2", "space_group": "P4/nmm", "property": "plasma frequency and Fermi velocity", "method": {"name": "r²SCAN+rVV10", "program": "The DFT code and BoltzTraP2 26.3.1", "known_error": "In our tests on 28 metals, its plasma frequencies missed the measured ones by 13% in the median and were mostly too high, most of all in the magnets Fe and FeSn, at 1.7 and 2.6 times the measured."}, "notes": ["BoltzTraP2 interpolated the bands from 2725 irreducible k-points. The sums over the Fermi surface are at 300 K, without spin–orbit coupling. The plasma frequency is Drude's, unscreened. All electrons are taken to have one mean free path λ, which isn't calculated. Correlations that make electrons heavier are left out."], "structure": {"origin_choice": 2, "cell": {"a": 3.983, "c": 14.395}, "sites": [["Au", "2c", 0.25, 0.25, 0.1089], ["Sn", "2c", 0.25, 0.25, 0.916], ["Bi", "2c", 0.25, 0.25, 0.3056], ["Bi", "2c", 0.25, 0.25, 0.5951]], "relaxed_in": "r²SCAN+rVV10", "starting_structure": "a calculated one from the Alexandria database"}, "values": {"plasma_frequency_eV": 6.03, "rms_fermi_velocity_1e5_m_per_s": 9.45, "resistivity_times_mean_free_path_1e-16_ohm_m2": 13.8, "lowest_plasma_frequency_eV": 3.11, "highest_plasma_frequency_eV": 7.05, "resistivity_times_mean_free_path_along_best_axis_1e-16_ohm_m2": 10.5, "resistivity_times_mean_free_path_along_worst_axis_1e-16_ohm_m2": 36.9}, "ground_state": {"method": "r²SCAN+rVV10", "program": "dft", "energy_above_hull_meV_per_atom": 104, "magnetic_order": "none"}, "notes_on_the_results": {"notes": ["The plasma frequency is 7.05 eV in the ab plane and 3.11 along c, with a root mean square of 6.03. On their own k-mesh, these sums have 0.44 states per eV and atom at the Fermi level.", "The resistivity times λ is 10.5 × 10⁻¹⁶ Ω m² in the ab plane and 36.9 along c, with a harmonic mean of 13.8.", "The remaining notes are on the crystal's structure and ground state.", "The crystal's relaxation began in space group Pmmn with 8 atoms in the primitive cell, and ended within 0.03 Å of the higher symmetry of space group P4/nmm."]}, "run_times": {"this_property": ["r²SCAN+rVV10 single point with band energies, 10 runs (8 atoms, 196 k-points): from 7 s (bands at 170 k-points) to 32 s (bands at 1,363 k-points) on 16 vCPUs, summing to 2.9 min.", "BoltzTraP2, band interpolation and Boltzmann transport, 5 runs (8 atoms, 8 bands): from 14 s (75 irreducible k-points) to 60 s (2,725 irreducible k-points) on 4 vCPUs (AMD EPYC), summing to 2.0 min.", "Together these used 55 vCPU-minutes."]}}